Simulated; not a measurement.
{"formula": "La3MgCo", "space_group": "C2/m", "property": "orbital make-up of the electronic states", "method": {"name": "r²SCAN, with Löwdin's projections of the states", "program": "our DFT code", "known_error": "In our tests on 61 crystals, our DFT code and VASP agreed within 0.05 eV on a centre and 1 point on a share nine times in ten, but another choice of orbitals often changes a share by 10 to 60% of itself, and typically moves a centre by 0.1 eV, or by 0.3 for an early metal's d and 0.7 for a metal's p."}, "notes": ["Our DFT code projects the states on free atoms' orbitals, made orthogonal by Löwdin's method, and our own script averages over energy, so counts and shares are approximate.", "A shell's centre is the mean energy of the middle 80% of its filled states, over all its element's atoms, and its marks are the means around their 10% and 90% points. Its count includes its share of the bonds, so a formally empty shell has one too.", "Energies are from the Fermi level, and states are counted down to −12 eV, or −17 for La 5d. A shell may have gaps between its marks, so its centre is a mean and needn't be a level. Weight in a distant band can pull a mark far out, and the centre too.", "Densities of states are of both spins, and are converged to about 5%, except beside narrow peaks and in dips. Those at the Fermi level are averaged over about 0.1 eV, so beside a steep edge they take in its tail.", "The rest of the states lies in shells that aren't named, such as most elements' outer s, or in no orbital, as between the atoms. Most metals' empty p shells aren't projected on, so their neighbours' counts and shares take in part of that weight.", "The d shell of La is wide enough to take in part of the neighbours' states, so its weight in the filled states and at the Fermi level can be too high.", "The f shell of La is empty in the free atom, so its count is mixed in from other states, and its weight in the filled states and at the Fermi level depends much on the projection.", "The remaining notes are on the crystal's structure and ground state.", "r²SCAN puts the magnetic metals Cr, Fe and Co too low in energy beside many of their compounds, so one that has been made can seem unstable, most of all where that element is among its competing phases."], "values": {"filled_shells": {"La 5d": {"electrons_per_atom": 2.4, "centre_eV": -1.4, "lower_mark_eV": -2.7, "upper_mark_eV": -0.2}, "La 4f": {"electrons_per_atom": 0.2, "centre_eV": -1.2, "lower_mark_eV": -2.2, "upper_mark_eV": -0.2}, "Co 3d": {"electrons_per_atom": 7.9, "centre_eV": -1.72, "lower_mark_eV": -2.3, "upper_mark_eV": -1.1}}, "states_at_the_fermi_level_per_eV_per_atom": 1.03, "mean_states_per_eV_per_atom_in_ranges_from_the_fermi_level": {"−1.5 to 0 eV": 1.0, "−0.3 to 0 eV": 1.03, "0 to 0.3 eV": 0.94, "0 to 1.5 eV": 1.23}, "shares_at_the_fermi_level_percent": {"La 5d": 65, "Co 3d": 8, "La 4f": 7, "the rest": 21}, "states_at_the_fermi_level_per_eV_per_atom_of_its_element": {"La 5d": 1.11, "La 4f": 0.11, "Co 3d": 0.4}}, "structure": {"cell": {"a": 12.34, "b": 5.76, "c": 9.303, "beta": 112.95}, "sites": [["La", "4i", 0.1006, 0, 0.2261], ["La", "4i", 0.1544, 0, 0.6646], ["La", "4i", 0.3696, 0, 0.0764], ["Mg", "4i", 0.3986, 0, 0.5484], ["Co", "4i", 0.1276, 0, 0.9363]], "relaxed_in": "r²SCAN", "starting_structure": "a calculated one from the Alexandria database"}, "ground_state": {"method": "r²SCAN", "program": "our DFT code", "energy_above_hull_meV_per_atom": 74, "magnetic_order": "none"}, "notes_on_the_results": {"notes": ["Within 1.5 eV of the Fermi level the density of states, per eV and atom and averaged over about 0.1 eV, is highest (2.36) at the lower end of that range. Within 1.5 eV of the Fermi level it is lowest (0.71) at −0.40 eV."]}, "run_times": {"this_property": ["Our DFT code, r²SCAN single point with density of states (10 atoms, 196 k-points, 1,352-point k-mesh for the density of states): 47 s on 16 vCPUs (AMD EPYC)."]}}